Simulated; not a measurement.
{"material": "a (111) superlattice of perovskite SrTiO₃ and LaScO₃, with 2 and 2 planes of cations in turn, stress-free", "wanted": "its permittivity, soft modes and gap, as a capacitor's dielectric", "series": ["a (111) superlattice of perovskite SrTiO₃ and another oxide, with 2 and 2 planes of cations in turn, stress-free: that oxide changes", "a (111) superlattice of perovskite SrTiO₃ and LaScO₃, stress-free: the number of planes of each changes"], "method": "Plane-wave PAW DFT in VASP 6.6.1 (a patched build, r10), at 0 K and without spin, in a neutral periodic cell, Sr₄La₄Ti₄Sc₄O₂₄. It has a cutoff of 600 eV, mostly the GW potentials, a correction for Pulay stress, and 8 k-points, moved a quarter of a step off Γ. The learned potential PET-MAD searched for distortions from 34 shaken starts, and PBEsol relaxed its lowest 2 minima and went on from the lowest. Each functional relaxed the atoms and the lattice itself, and went on downhill wherever a vibration at Γ was unstable, alone or with a strain, whose stiffness was taken from the learned potential. So only distortions with this cell's period were tried. Force constants are by central differences: along all 117 directions in PBEsol, and along the soft and polar ones (20 in r²SCAN+rVV10 and 20 in the LDA) in the others, with PBEsol's between the rest. Optical permittivities and Born charges are by perturbation theory, which VASP doesn't have for meta-GGAs. So each permittivity that is labelled r²SCAN+rVV10 has that functional's structure and forces, but PBEsol's optical part and Born charges on that structure. For fields of 1 MV/cm, the atoms are relaxed at fixed strain under the field's forces on their zero-field Born charges, with the symmetry that the field leaves. Gaps are on a finer mesh through Γ. A hybrid's is for the r²SCAN+rVV10 structure, as PBEsol's gap there plus the hybrid's change from it on a coarse mesh. The dielectric-dependent hybrid is PBE0 with its share of exact exchange set to 1 over PBEsol's mean optical permittivity there.", "definitions": "Permittivities are relative and at fixed strain, for one domain with classical ions at 0 K, and have no part from moving walls, hopping defects or carriers. a, b and c are the conventional axes of the ideal perovskite structure, as this cell deforms them. Where it shears them, values along a, b and c are along the three perpendicular directions that lie nearest to them. A mean is a third of the trace. A numerical range is for every force constant being 0.1 eV/Å² stiffer or softer, and a permittivity is given as over a value where a direction that carries a dipole is too flat to resolve. The permittivity between two fields is the change in electric displacement over the change in field, each applied to the relaxed cell. An axis's soft mode is the lowest transverse vibration that gives at least a tenth of the ions' permittivity along it, or else the one that gives most. Where several give about a tenth, a slight change in the forces can change which that is. A negative frequency is an imaginary one. A polar distortion is one that allows a polarisation which the ions on their ideal sites wouldn't, and may be only a dopant's off-centring. Shifts are from the nearest ideal sites, less the anions' mean shift. Their polarisation has no part from the electrons, and includes that of the atoms that move around a dopant or vacancy, which isn't ferroelectricity. Space groups hold within 0.012 Å, and coordinations are Hoppe's effective ones. A cell's framework is the bonds of the cations on Ti's sites, up to 1.3 times each one's mean length. The cell counts as its phase while it keeps most of the ideal framework's bonds, gains few others, and keeps roughly its shape, so it may be tilted, distorted, or rebuilt around a dopant.", "known_errors": ["Against measurements, where the first method is judged by marks that were set beforehand. In these checks alone, a cell with any polar distortion counts as having a 1/ε of 0, since none of the measured crystals is ferroelectric.", "1/ε of titanates and KTaO₃ at room temperature, in r²SCAN+rVV10, PBEsol and the LDA: 5 values are off by a mean 46%, 61% and 32%, or with signs −43%, −61% and −12% (mark 20%). That misses. Scored again afterwards, with each polar cell's own permittivity: 5 values are off by a mean 36%, 42% and 32%, or with signs −33%, −41% and −12%.", "1/ε of rutile, titanates and BaZrO₃ under 50 K, in r²SCAN+rVV10, PBEsol and the LDA: 6 values are off by a mean 32%, 49% and 31%, or with signs −27%, −49% and −2.7% (mark 20%). That misses.", "1/ε between undoped oxides or their axes, in r²SCAN+rVV10, PBEsol and the LDA: 20 changes are off by 23%, 24% and 26% of their mean size (mark 50%); the sign is right in 20, 20 and 20 of 20 (mark 80%). That passes. Scored again afterwards, with each polar cell's own permittivity: 20 changes are off by 24%, 26% and 26% of their mean size; the sign is right in 20, 19 and 20 of 20.", "Whether a crystal, alloy or strained film is ferroelectric when cold, in r²SCAN+rVV10, PBEsol and the LDA: it's right in 17, 15 and 17 of 19 (mark 80%). That passes.", "SrTiO₃'s permittivity between ±1 MV/cm at room temperature, from a fit that is probably extrapolated, and which of two directions in rutile a field lowers more, in r²SCAN+rVV10, PBEsol and the LDA: 1 value is off by 39%, 54% and 17%, or with signs 39%, 54% and 17% (mark 30%); the sign is right in 1, 1 and 1 of 1 (mark 100%). That misses.", "Undoped oxides' soft modes at room temperature, in r²SCAN+rVV10, PBEsol and the LDA: 11 values are off by a mean 17%, 27% and 15%, or with signs −14%, −27% and −9% (mark 15%). That misses.", "Undoped oxides' lattice constants at room temperature, in r²SCAN+rVV10, PBEsol and the LDA: 12 values are off by a mean 0.2%, 0.3% and 1.2%, or with signs −0.2%, −0.3% and −1.2% (mark 0.5%). That passes.", "Undoped oxides' optical permittivity, which for the first method is PBEsol's on its structure, in r²SCAN+rVV10, PBEsol and the LDA: 7 values are off by a mean 15%, 16% and 15%, or with signs 15%, 16% and 15% (mark 10%). That misses.", "Undoped oxides' gaps, mostly optical ones, in HSE06, the dielectric-dependent hybrid, r²SCAN+rVV10, PBEsol and the LDA: 18 values are off by a mean 8%, 6%, 29%, 42% and 40%, or with signs −2.6%, 3.0%, −29%, −42% and −40% (mark 10%); 11 changes are off by 38%, 20%, 38%, 48% and 43% of their mean size (mark 50%); the sign is right in 10, 11, 10, 9 and 10 of 11 (mark 80%). That passes.", "No superlattice has a check against measurements.", "Undoped SrTiO₃ is slightly ferroelectric here in r²SCAN+rVV10 and PBEsol, but not in the LDA, so a change that undoes this can raise its permittivity. The real crystal isn't polar even when cold, because of its ions' quantum motion, which is left out here.", "A ferroelectric cell's permittivity is that of one frozen domain. So a dopant or strain that makes it more polar can lower it here, and yet raise it at room temperature, by bringing the Curie point nearer. No such permittivity has a check against measurements.", "A finer k-mesh moved a soft mode's force constant by up to 0.1 eV/Å² in rutile, anatase and SrTiO₃, which is about 3% of a permittivity of 100, and 30% of one of 1,000. Equivalent axes can differ by as much. Four cases were repeated whole on finer meshes, which moved their gaps by under 1%.", "In the first 63 repeats in Quantum ESPRESSO, with other potentials, PBEsol's 1/ε differed by a median 3%. Soft crystals differed more: KTaO₃'s permittivity was about 330 here and 2,500 there, and BaO's 109 and 75.", "The learned potential slightly favours polar forms. Of the first 135 cells that were searched again from another seed, two ended lower, by 1 and 4 meV per formula unit. "], "doubts": ["Some of these results are doubtful; see the notes after them."], "static_permittivity_normal_to_the_layers": {"r²SCAN+rVV10": 49.9, "PBEsol": 52.9, "LDA": 48.2}, "static_permittivity_along_a_b_c": {"r²SCAN+rVV10": [47.3, 49.1, 48.4], "PBEsol": [50.9, 52.5, 52.7], "LDA": [46.2, 46.3, 46.7]}, "mean_static_permittivity": {"r²SCAN+rVV10": 48.3, "PBEsol": 52.0, "LDA": 46.4}, "principal_static_permittivities": {"r²SCAN+rVV10": [43.8, 49.0, 52.0], "PBEsol": [47.9, 53.0, 55.2], "LDA": [42.9, 47.0, 49.3]}, "optical_permittivity_along_a_b_c": {"PBEsol on the r²SCAN+rVV10 structure": [5.46, 5.46, 5.41], "PBEsol": [5.44, 5.45, 5.4], "LDA": [5.49, 5.48, 5.44]}, "normal to the layers": {"static_permittivity's_numerical_range": {"r²SCAN+rVV10": [48.4, 51.6], "PBEsol": [51.1, 54.8], "LDA": [46.8, 49.7]}, "permittivity_between_fields_of_±1_MV_per_cm": {"r²SCAN+rVV10": 49.9, "PBEsol": 52.7, "LDA": 48.1}, "polarisation_gained_in_each_field_uC_per_cm2": {"r²SCAN+rVV10": [4.43, 4.22], "PBEsol": [4.69, 4.45], "LDA": [4.25, 4.09]}, "energy_stored_in_each_field_J_per_cm3": {"r²SCAN+rVV10": [2.22, 2.09], "PBEsol": [2.35, 2.19], "LDA": [2.13, 2.02]}}, "soft_mode_along_a_b_c_per_cm": {"r²SCAN+rVV10": [153, 222, 152], "PBEsol": [147, 151, 146], "LDA": [158, 158, 152]}, "its_share_of_the_ions'_permittivity": {"r²SCAN+rVV10": [0.08, 0.14, 0.11], "PBEsol": [0.1, 0.17, 0.29], "LDA": [0.15, 0.16, 0.14]}, "the_cell's_lowest_and_highest_optical_vibration_per_cm": {"PBEsol": [71, 763]}, "gap_eV": {"r²SCAN+rVV10": 3.31, "PBEsol": 2.89, "LDA": 2.84, "HSE06": 4.51, "dielectric-dependent hybrid": 4.62}, "dielectric-dependent_hybrid's_share_of_exact_exchange": 0.184, "space_group": {"r²SCAN+rVV10": "P1, with a polar distortion", "PBEsol": "P1, with a polar distortion", "LDA": "P1, with a polar distortion"}, "a_b_c_A": {"r²SCAN+rVV10": [3.973, 3.977, 3.966], "PBEsol": [3.963, 3.966, 3.955], "LDA": [3.927, 3.932, 3.919]}, "angles_deg": {"r²SCAN+rVV10": [90.0, 90.0, 90.0], "PBEsol": [90.0, 90.0, 89.9], "LDA": [90.0, 90.0, 90.0]}, "volume_per_formula_unit_A3": {"r²SCAN+rVV10": 62.66, "PBEsol": 62.17, "LDA": 60.51}, "mean_polar_shift_of_Ti_along_a_b_c_A": {"r²SCAN+rVV10": [-0.057, -0.013, -0.039], "PBEsol": [-0.059, -0.013, -0.037], "LDA": [-0.05, -0.011, -0.031]}, "polarisation_of_the_ions'_shifts_by_formal_charges_uC_per_cm2": {"r²SCAN+rVV10": 5.8, "PBEsol": 6.0, "LDA": 4.7}, "mean_angle_at_the_anions_that_join_octahedra_deg": {"r²SCAN+rVV10": 157.9, "PBEsol": 156.8, "LDA": 157.0}, "what_explains_them_in_r²SCAN+rVV10": {"by_element": {"Sr": {"mean_bond_A": 2.687, "shortest_bond_A": 2.492, "coordination": 9.1, "largest_shift_A": 0.18, "mean_PBEsol_born_charge_along_a_b_c_e": [2.56, 2.6, 2.5]}, "La": {"mean_bond_A": 2.566, "shortest_bond_A": 2.364, "coordination": 7.7, "largest_shift_A": 0.22, "mean_PBEsol_born_charge_along_a_b_c_e": [4.3, 4.24, 4.07]}, "Ti": {"mean_bond_A": 1.96, "shortest_bond_A": 1.87, "coordination": 5.8, "largest_shift_A": 0.1, "mean_PBEsol_born_charge_along_a_b_c_e": [6.08, 6.03, 6.07]}, "Sc": {"mean_bond_A": 2.075, "shortest_bond_A": 2.035, "coordination": 6.0, "largest_shift_A": 0.04, "mean_PBEsol_born_charge_along_a_b_c_e": [4.42, 4.52, 4.46]}, "O": {"largest_shift_A": 0.54, "mean_PBEsol_born_charge_along_a_b_c_e": [-2.89, -2.9, -2.85]}}, "framework's_bonds": {"ideal": 48, "lost": 0, "new": 0}, "valence_edge": {"over_the_mean_potential_at_the_oxygen_cores_eV": 121.75, "elements'_shares": {"O": 0.95}}, "conduction_edge": {"over_the_mean_potential_at_the_oxygen_cores_eV": 125.07, "elements'_shares": {"Ti": 0.8, "O": 0.09, "Sc": 0.06}}}, "changes": {"from": "perovskite SrTiO₃, stress-free", "1000 over the mean static permittivity": {"r²SCAN+rVV10": 19.2, "PBEsol": 16.1, "LDA": 20.1, "methods_agree_on_the_sign": "yes"}, "the gap, in eV": {"r²SCAN+rVV10": 0.93, "PBEsol": 0.77, "LDA": 0.86, "HSE06": 1.02, "dielectric-dependent hybrid": 1.2, "methods_agree_on_the_sign": "yes"}}, "r²SCAN+rVV10_structure": {"cell_A": [[3.974, -3.978, -0.001], [3.969, 3.975, 7.931], [-3.973, -3.975, 7.933]], "fractional_positions": {"Sr": "0.4928 0.9933 0.5099; 0.5004 0.2592 0.7423; 0.9937 0.0178 0.9858; 0.0005 0.2370 0.2593", "La": "0.9936 0.5044 0.4904; 0.0079 0.7360 0.7657; 0.4947 0.4801 0.0157; 0.5087 0.7600 0.2350", "Ti": "0.9927 0.1201 0.6247; 0.9994 0.3703 0.8742; 0.4979 0.1193 0.1281; 0.4910 0.3680 0.3793", "Sc": "0.5004 0.6255 0.6247; 0.5050 0.8788 0.8723; 0.0017 0.6233 0.1261; 0.9999 0.8754 0.3757", "O": "0.9379 0.0125 0.4993; 0.2108 0.9772 0.7426; 0.0545 0.2556 0.7494; 0.7349 0.0403 0.7467; 0.4382 0.0036 0.0084; 0.2863 0.0074 0.2730; 0.7635 0.0015 0.2153; 0.5550 0.2564 0.2444; 0.2721 0.2260 0.4978; 0.7746 0.2826 0.4995; 0.4233 0.4886 0.5014; 0.2741 0.5013 0.7938; 0.7988 0.4980 0.7176; 0.5902 0.7589 0.7410; 0.2306 0.2584 0.0244; 0.9233 0.5031 0.9877; 0.2393 0.4625 0.2468; 0.0908 0.7346 0.2651; 0.2049 0.7488 0.5450; 0.7283 0.2541 0.9735; 0.7159 0.5258 0.2625; 0.7147 0.7394 0.4541; 0.2824 0.7110 0.9896; 0.7754 0.7839 0.0119"}}, "notes_on_the_results": {"doubts": ["In r²SCAN+rVV10, PBEsol and the LDA the cell is polar, so its permittivity may be a frozen ferroelectric's, and far from that at room temperature."]}, "run_times": ["a search with the learned potential PET-MAD, 3 runs (20 to 40 atoms): 70 to 157 s each on 16 vCPUs (AMD EPYC).", "PBEsol relaxation in VASP, 3 runs (40 atoms): 389 to 463 s each on 32 vCPUs (AMD EPYC, Intel Xeon).", "PBEsol forces on displaced atoms in VASP, 13 runs (40 atoms): 1,311 to 4,229 s each on 32 vCPUs (AMD EPYC, Intel Xeon).", "r²SCAN+rVV10 relaxation in VASP, 2 runs (40 atoms): 866 to 1,660 s each on 32 vCPUs (AMD EPYC).", "PBEsol permittivity and Born charges by perturbation theory in VASP, 2 runs (40 atoms): 1,474 to 2,080 s each on 32 vCPUs (AMD EPYC).", "r²SCAN+rVV10 forces on displaced atoms in VASP, 9 runs (40 atoms): 1,071 to 2,099 s each on 32 vCPUs (AMD EPYC, Intel Xeon).", "r²SCAN+rVV10 relaxation under constant forces in VASP, 2 runs (40 atoms): 1,646 to 2,163 s each on 32 vCPUs (AMD EPYC).", "r²SCAN+rVV10 levels on a fine mesh in VASP (40 atoms): 919 s on 32 vCPUs (AMD EPYC).", "PBEsol relaxation under constant forces in VASP, 2 runs (40 atoms): 424 to 546 s each on 32 vCPUs (AMD EPYC).", "PBEsol levels on a fine mesh in VASP, 2 runs (40 atoms): 915 to 935 s each on 32 vCPUs (AMD EPYC).", "LDA relaxation in VASP (40 atoms): 439 s on 32 vCPUs (AMD EPYC).", "LDA forces on displaced atoms in VASP, 3 runs (40 atoms): 551 to 2,032 s each on 32 vCPUs (AMD EPYC, Intel Xeon).", "LDA permittivity and Born charges by perturbation theory in VASP (40 atoms): 2,048 s on 32 vCPUs (AMD EPYC).", "LDA relaxation under constant forces in VASP, 2 runs (40 atoms): 259 to 484 s each on 32 vCPUs (AMD EPYC, Intel Xeon).", "LDA levels on a fine mesh in VASP (40 atoms): 526 s on 32 vCPUs (AMD EPYC).", "HSE06 single point in VASP, 3 runs (20 to 40 atoms): 371 to 1,058 s each on 32 vCPUs (AMD EPYC, Intel Xeon).", "dielectric-dependent hybrid single point in VASP (40 atoms): 971 s on 32 vCPUs (Intel Xeon).", "PBEsol relaxation in VASP, 4 runs (20 atoms): 125 to 726 s each on 16 vCPUs (AMD EPYC).", "PBEsol forces on displaced atoms in VASP, 4 runs (20 atoms): 819 to 1,289 s each on 16 vCPUs (AMD EPYC).", "r²SCAN+rVV10 relaxation in VASP, 3 runs (20 atoms): 293 to 1,237 s each on 16 vCPUs (AMD EPYC, Intel Xeon).", "PBEsol permittivity and Born charges by perturbation theory in VASP, 2 runs (20 atoms): 1,308 to 2,696 s each on 16 vCPUs (AMD EPYC).", "r²SCAN+rVV10 forces on displaced atoms in VASP, 5 runs (20 atoms): 593 to 1,093 s each on 16 vCPUs (AMD EPYC, Intel Xeon).", "LDA relaxation in VASP, 2 runs (20 atoms): 294 to 856 s each on 16 vCPUs (AMD EPYC).", "LDA forces on displaced atoms in VASP, 3 runs (20 atoms): 135 to 513 s each on 16 vCPUs (AMD EPYC).", "PBEsol levels on a fine mesh in VASP, 2 runs (20 atoms): 169 to 176 s each on 16 vCPUs (AMD EPYC)."]}